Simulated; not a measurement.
{"formula": "Ca4PrO(BO3)3", "space_group": "Cm", "property": "relaxed structure and ground state", "method": {"name": "HSEsol", "program": "our DFT code", "in_general": "The crystal is relaxed with density functional theory in our DFT code, a plane-wave PAW code, using HSEsol, a hybrid of PBEsol with a quarter of exact exchange at short range, with spin. DFT starts from a learned potential's guess (PET-MAD or PET-OMat) where that lies near the starting structure, and from the starting structure too where the guess goes far. A few collinear magnetic orders are tried wherever a moment survives, and the relaxation keeps the starting symmetry unless such an order lowers it. All this is at 0 K, for perfectly ordered crystals, without zero-point energy, spin–orbit coupling, a Hubbard U or long-range dispersion forces. Here r²SCAN relaxes each crystal first and searches its magnetic orders. HSEsol then relaxes it again on a coarser k-mesh, and its energy is corrected to the usual mesh by the change that r²SCAN shows between the two. In HSE06, where we tested it, that leaves an error of about 2 meV per atom in an insulator, and up to 20 in a metal. Where both functionals give a crystal no moments and a gap of over 0.15 eV, and r²SCAN shows that the coarser mesh displaces its structure, that is corrected in the same way.", "caveats": ["Holding 4f in the core can leave false steps in formation energy against La and Lu, which keep it in the valence. We haven't measured them in HSEsol. A frozen 4f shell overstates the lanthanides' contraction. In our r²SCAN tests against measured cells, insulators' volumes were typically 2% too large with Pr or Nd and 1 to 2% too small with Dy to Tm, against 0.5% too large with Y, La or Lu.", "Pr's filled 4f level can really lie above the anions' bands, and narrow the gap greatly. Pr₂O₃'s measured optical gap is 3.9 eV (quoted by Boust et al., arXiv:2110.00400), while in our test HSE06 gave 5.3 with that shell frozen.", "HSEsol keeps HSE06's screening length, which HSE06's authors chose partly by its agreement with 13 solids' measured band gaps, and this crystal may have been among them.", "Our PAW files hold the 4f electrons of Pr in the core, as those of a trivalent ion, so its 4f moments and levels are left out unless a method treats that shell by name."]}, "notes": ["Pr is calculated as trivalent, with its 4f electrons held in the core, so their moment and levels are left out. Its PAW file is pslibrary's, regenerated by Quantum ESPRESSO 7.5's atomic code with an added f projector that was set by agreement with VASP."], "values": {"volume_Å3_per_atom": 12.54, "density_g_per_cm3": 3.63, "formation_energy_eV_per_atom": -3.128, "band_gap_eV": 6.02, "least_direct_gap_eV": 6.02, "magnetic_order_without_4f_moments": "none"}, "structure": {"cell": {"a": 8.084, "b": 15.878, "c": 3.587, "beta": 101.4}, "sites": [["Ca", "4b", 0, 0.1138, 0], ["Ca", "4b", 0.1278, 0.3185, 0.3373], ["Pr", "2a", 0.3551, 0, 0.6677], ["B", "2a", 0.7396, 0, 0.3754], ["B", "4b", 0.3118, 0.1953, 0.7572], ["O", "2a", 0.1748, 0, 0.0854], ["O", "2a", 0.5664, 0, 0.2776], ["O", "4b", 0.1582, 0.8309, 0.5576], ["O", "4b", 0.3248, 0.4249, 0.424], ["O", "4b", 0.3228, 0.2704, 0.9461], ["O", "4b", 0.4536, 0.1466, 0.7622]], "relaxed_in": "HSEsol", "starting_structure": "a measured one from the Crystallography Open Database", "before_relaxation": {"space_group": "Cm", "cell": {"a": 8.177, "b": 16.157, "c": 3.629, "beta": 101.4}, "sites": [["Ca", "4b", 0, 0.1137, 0], ["Ca", "4b", 0.1243, 0.3187, 0.3302], ["Pr", "2a", 0.3552, 0, 0.6677], ["B", "2a", 0.7386, 0, 0.3763], ["B", "4b", 0.3105, 0.1943, 0.755], ["O", "2a", 0.1802, 0, 0.0821], ["O", "2a", 0.5646, 0, 0.2779], ["O", "4b", 0.1572, 0.8301, 0.5591], ["O", "4b", 0.3236, 0.4261, 0.4243], ["O", "4b", 0.3249, 0.2696, 0.948], ["O", "4b", 0.4513, 0.1459, 0.7547]]}}, "measured": ["Measured at an unlisted temperature: a = 8.177 Å, b = 16.157 Å, c = 3.629 Å and β = 101.40° (Yu et al., CrystEngComm, 2013; COD 7209847). The relaxed volume is 4.0% smaller. In the measured cell, the relaxed fractional coordinates put every atom within 0.06 Å of its measured place."], "notes_on_the_results": {"notes": ["Relaxed Ca₄PrO(BO₃)₃: space group Cm, 18 atoms in the primitive cell, 12.54 Å³ per atom, 3.63 g/cm³", "Neighbours: Ca1 has 6 O at 2.28 to 2.39 Å [CaO₆ octahedron, angles 80 to 100°]. Ca2 has 8 O (6 at 2.30 to 2.54 and 2 at 2.92 to 2.95 Å). Pr has 6 O at 2.29 to 2.50 Å [PrO₆ octahedron, angles 74 to 105°; 2 more O at 3.11 Å]. B1 and B2 have 3 O at 1.37 to 1.38 Å. O1 has 2 Ca at 2.28 Å and 2 Pr at 2.29 and 2.30 Å. O2 has 1 B at 1.37 Å, 2 Pr at 2.41 and 2.50 Å and 2 Ca at 2.92 Å. O3 and O4 have 1 B at 1.37 Å and 3 Ca at 2.30 to 2.50 Å. O5 has 1 B at 1.37 Å and 4 Ca (3 at 2.32 to 2.54 and 1 at 2.95 Å). O6 has 1 B at 1.38 Å, 2 Ca at 2.32 and 2.34 Å and 1 Pr at 2.46 Å. The shortest Ca–B distance is 2.72 Å, Ca–Ca 3.55 Å, Pr–Pr 3.59 Å and Ca–Pr 3.78 Å.", "Formation energy: −3.128 eV per atom, from fcc Ca (space group Fm-3m), double hcp Pr (space group P6_3/mmc), α-rhombohedral B (space group R-3m) and O₂ molecules.", "Holding 4f in the core can leave false steps in formation energy against La and Lu, which keep it in the valence. We haven't measured them in HSEsol. A frozen 4f shell overstates the lanthanides' contraction. In our r²SCAN tests against measured cells, insulators' volumes were typically 2% too large with Pr or Nd and 1 to 2% too small with Dy to Tm, against 0.5% too large with Y, La or Lu. Pr's filled 4f level can really lie above the anions' bands, and narrow the gap greatly. Pr₂O₃'s measured optical gap is 3.9 eV (quoted by Boust et al., arXiv:2110.00400), while in our test HSE06 gave 5.3 with that shell frozen.", "Magnetism: no moments. Pr's 4f moment is left out, since its 4f electrons are held in the core.", "r²SCAN had relaxed the crystal to 12.83 Å³ per atom.", "Band gap (HSEsol): 6.02 eV, direct, at Γ. On this structure r²SCAN's gap is 5.05 eV, from Γ to a point near k = (0.43, 0.08, 0), and its least direct gap is 5.07 eV. Here k is in the reciprocal axes of the conventional cell."]}, "run_times": {"this_calculation": ["The learned potential PET-OMat, first guess at the structure, which DFT may not use (18 atoms): 13 s on 4 vCPUs (AMD EPYC).", "Our DFT code, r²SCAN single point, 2 runs (18 atoms): 11 s (15 k-points) and 22 s (48 k-points, spin-polarised) on 4 vCPUs (AMD EPYC).", "Our DFT code, r²SCAN single point, 2 runs (18 atoms, 192 k-points): 11 to 12 s each on 16 vCPUs (AMD EPYC).", "Our DFT code, r²SCAN relaxation (18 atoms, 48 k-points, 6 steps): 11 s on 16 vCPUs (AMD EPYC).", "Our DFT code, HSEsol relaxation (18 atoms, 15 k-points, 7 steps): 2.4 min on 16 vCPUs (AMD EPYC).", "Our DFT code, r²SCAN single point with band energies (18 atoms, 48 k-points, bands at 97 k-points): 13 s on 16 vCPUs (AMD EPYC).", "Our DFT code, r²SCAN single point with band energies, 2 runs (18 atoms, 48 k-points): 24 s (bands at 15 k-points) and 33 s (bands at 21 k-points) on 4 vCPUs (AMD EPYC).", "Our DFT code, HSEsol single point with band energies (18 atoms, 24 k-points, bands at 1 k-point): 2.1 min on 16 vCPUs (AMD EPYC).", "Together these used 90 vCPU-minutes."]}}